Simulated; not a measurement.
{"defect": "N in place of Si", "passivant": "H", "place": "7.2 Å into the Si from interface 1, the (001) interface of Si₀.₇₅Ge₀.₂₅ under Si", "stack": "Si₀.₇₅Ge₀.₂₅ on Si(001)", "series": ["H beside N on the Si site of Si in a stack of Si₀.₇₅Ge₀.₂₅ on Si(001), by its depth at interface 1, the (001) interface of Si₀.₇₅Ge₀.₂₅ under Si"], "model": "The clean cell has 240 atoms and is 12.2 × 12.2 Å in the plane. It repeats 17 Å of Si₀.₇₅Ge₀.₂₅ and 16 Å of Si, with no vacuum. The cell is a coherent (001) superlattice of 17 Å of Si₀.₇₅Ge₀.₂₅ and 16 Å of Si, with Si's r²SCAN lattice constant in the plane (a = 5.444 Å). The Si₀.₇₅Ge₀.₂₅ is compressed by 0.9%. The alloy is quasi-random, with nearly its mean composition in each plane, and its band edges are those of a small cell that was chosen to match larger random ones'. It was built from the ideal lattices, and r²SCAN relaxed its atoms and, with the alloy ordered, its period.", "method": "Plane-wave PAW DFT in our DFT code, with waves that fade out about a cutoff of 510 eV and end at 561, the one k-point (¼, ¼, ¼) and 0.01 eV of Gaussian smearing. The meta-GGA r²SCAN and the screened hybrid HSE06 each relaxed all the atoms, at a fixed lattice. The learned potential PET-MAD, which knows no charge, relaxed 46 starts of the bare defect and 78 with the passivant, and proposed their forms. Rough neutral single points, and then the relaxed states' orbitals, suggested which charges could be stable with the Fermi level between about -0.3 and 1.1 eV on HSE06's scale below. No charge past ±4 was tried, nor past ±2 in a cell that differs from the clean one only by an O atom or an added H. r²SCAN relaxed the likeliest forms, and any that were built by rule, with the charge +1, 0 or −1 when bare and +2, +1, 0, −1 or −2 with the passivant. In each charge that the bare defect or the passivated one held, it also relaxed any new form among the lowest two that another learned potential found from those forms and 32 or more distortions. For the bare and the passivated defect that search had two rounds, whose starts and forms are counted together, repeats included. The second had more and other distortions, and handed up to twice as many forms to r²SCAN. HSE06 relaxed the lowest of them, and further starts. Each charge's lowest state was then solved again with a free spin and a search for lower electronic states. A charge counts only if it stays at the defect, and its periodic images are removed by this study's own solution of Komsa and Pasquarello's model for layered dielectrics. The single points are only of the charges that HSE06 holds. So small a cell can't show a shallow level. A layer's band edges are calculated apart, in the same functional on a k-mesh, and lined up by the potential at its inner atoms. They are the bulk material's, and lack a thin layer's confinement, though a monolayer's are those of the lone sheet. A crystal's have r²SCAN's shift from spin–orbit coupling, which nothing else has, and a glass's lie in the tails of its bands. No energy has vibrations or temperature.", "known_errors": "Against 10 measured activation energies of H₂'s reaction with dangling bonds and of the H's loss, with zero-point terms, HSE06 was 0.35 eV off on average (16% of their size). That missed our marks, but beat predicting no change between like cases. The others' mean misses were: HISS 0.36 eV (17%), r²SCAN 0.39 eV (18%). At the Si and Ge of a channel, its barriers counted from H₂ in the gas were on average 0.33 eV too low (21%), and its energies to free an H atom 0.48 eV too high (18%). Some of the measured barriers count from H₂ dissolved in the oxide, which could move that first error by 0.1 eV (6%) either way. Those are all in Si, SiGe, SiC or SiO₂, and no other material's, passivant's or step's energy was checked. r²SCAN's anharmonic X–H stretches were on average 2.6% from 12 measured ones, some of them on free surfaces. That failed our check, as it did no better between like cases than predicting no change. Against 10 measured levels of dangling bonds at Si and SiC under SiO₂, HSE06 was 0.58 eV off on average (28% of the gap). That failed our check, as it did no better between like cases than predicting no change. On Si its +1/0 levels were on average 0.31 eV too low (28%), and its 0/−1 levels 0.13 eV too high (12%). On SiC those of a C adatom over a second-layer C, which may not be the measured centre, were 2.01 eV too high (62%). Against 46 measured levels of main-group defects in bulk crystals, placed in the middle of such stacks' channels, HSE06 gave a value for 43, and was 0.13 eV off on average (7% of the gap). That missed our marks, but beat predicting no change between like cases. Against 24 measured levels of transition metals placed likewise, HSE06 was 0.18 eV off on average (13% of the gap). That passed our check. Against 7 measured valence offsets of heterojunctions, HSE06 was 0.12 eV off on average (23% of their size). That missed our marks, but beat predicting no change between like cases. HSE06's isotropic hyperfine couplings were a median of 22% from 9 measured ones. That missed our marks, but beat predicting no change between like cases. This stack's HSE06 barrier for holes from Si₀.₇₅Ge₀.₂₅ into Si, as a mean over its interfaces, is 0.04 eV (21%) over the median of 4 laboratories' measurements. A 4×4 k-mesh moved r²SCAN's formation energies of seven defects by up to 0.03 eV (about 1%) in a stack on Si that is 12 Å wide, and a Si vacancy's by 0.18 eV (about 5%) in one of 11 Å. The search for forms had one round unless the method says two, and it can miss a lower one, above all in a glass. After one round, a harder search put some charge over 0.1 eV lower in r²SCAN in 18 of 70 random defects, by 0.55 eV on average (19% of those formation energies) and up to 1.3. After two, a third round did so in 8 of 50 others, by 0.47 eV on average (23% of those formation energies) and up to 1.0. A state with fewer than two unpaired electrons had our DFT code's light search for lower electronic states, and its standard one lowered none of 180 such states. In 139 defects, VASP's r²SCAN levels on the same structures differed by 0.02 eV on average (0.8% of the first layer's HSE06 gap). In 73 cases drawn at random, a wider search from another seed found a passivated form over 0.1 eV lower in r²SCAN for 21, by up to 3.44 eV (74% of its binding energy). In 69 cases, VASP's r²SCAN binding energy on the same structures differed by 0.03 eV on average (0.5%).", "notes": ["The lone interstitial: In HSE06's charge +1 it brings the new bonds Si188–H241 and Si199–H241. In HSE06's charge −1 it brings the new bond Si199–H241.", "With the passivant: None of the other charges that were tried gave HSE06 a deep level in that range. This cell can't show a shallow level."], "conventions": "Edges, levels and orbitals count from each functional's own valence edge of Si₀.₇₅Ge₀.₂₅, where that layer comes nearest to the bare defect, though a lone interstitial inside that layer counts from the edge at its own place. A built-in field makes that edge vary with depth, which moves any energy that changes the charge. A binding energy is what it takes to remove the passivant, and a reaction energy is negative where passivation gives energy off. An energy at an edge or at mid-gap has the Fermi level there in Si₀.₇₅Ge₀.₂₅, and each defect in its lowest held charge. Atoms keep their numbers in the clean stack, added ones follow those, and z runs across the layers. Each near atom is at its periodic image nearest the defect, so a bond may cross the cell's edge. An IAO charge is an atom's charge in our DFT code's intrinsic atomic orbitals.", "band_edges_eV": {"HSE06": {"Si₀.₇₅Ge₀.₂₅": {"valence": 0.0, "conduction": 0.91}, "Si": {"valence": -0.26, "conduction": 0.86}}, "HISS": {"Si₀.₇₅Ge₀.₂₅": {"valence": 0.0, "conduction": 1.17}, "Si": {"valence": -0.28, "conduction": 1.12}}, "TASK": {"Si₀.₇₅Ge₀.₂₅": {"valence": 0.0, "conduction": 0.83}, "Si": {"valence": -0.25, "conduction": 0.75}}, "r²SCAN": {"Si₀.₇₅Ge₀.₂₅": {"valence": 0.0, "conduction": 0.57}, "Si": {"valence": -0.24, "conduction": 0.52}}, "G₀W₀ from HSE06, in the bulk crystal, on HSE06's scale, with no like correction to the defect's levels": {"known_error": "G₀W₀'s edges aren't shown to be better than the hybrids'. It has no vertex terms or vibrations, its gap of Si is 1.41 eV, or 26% over the 1.12 measured at room temperature, and a start from r²SCAN made seven crystals' gaps 6 to 15% narrower.", "Si₀.₇₅Ge₀.₂₅": {"valence": -0.55, "conduction": 0.62}, "Si": {"valence": -0.81, "conduction": 0.6}}}, "binding_energy_eV": {"against a free H atom": {"with both in charge 0": {"HSE06": 2.91, "HISS": 2.99, "r²SCAN": 2.92}, "at the valence edge": {"HSE06": 2.72, "HISS": 2.77, "r²SCAN": 2.92}, "at mid-gap": {"HSE06": 2.91, "HISS": 2.99, "r²SCAN": 2.92}, "at the conduction edge": {"HSE06": 2.63, "HISS": 2.74, "r²SCAN": 2.76}}, "against interstitial H, as found at one place 6.8 Å into the Si": {"at the valence edge, where HSE06 gives that the charge +1": {"HSE06": 1.58, "r²SCAN": 1.9}, "at mid-gap, where HSE06 gives that the charge +1": {"HSE06": 2.23, "r²SCAN": 2.19}, "at the conduction edge, where HSE06 gives that the charge −1": {"HSE06": 1.62, "r²SCAN": 1.78}}}, "reaction_energy_at_mid-gap_eV": {"exchanging atoms with H₂ molecules": {"HSE06": -0.65, "HISS": -0.73, "r²SCAN": -0.58}}, "effect on the gap of Si₀.₇₅Ge₀.₂₅": {"bare, it has a deep level in the gap; with the passivant, it is neutral across the gap": ["HSE06", "HISS", "r²SCAN"]}, "lowest_held_charges_as_the_Fermi_level_rises_through_that_gap": {"bare": {"HSE06": ["+1", "0", "−1"], "HISS": ["+1", "0", "−1"], "TASK": ["0", "−1"], "r²SCAN": ["0", "−1"]}, "passivated": {"HSE06": ["0"], "HISS": ["0"], "r²SCAN": ["0"]}}, "charge_transition_levels_eV": {"bare": {"+1/0": {"HSE06": 0.19, "HISS": 0.22, "TASK": -0.09, "r²SCAN": -0.08}, "0/−1": {"HSE06": 0.63, "HISS": 0.92, "TASK": 0.53, "r²SCAN": 0.41}}, "passivated": "No deep level was found."}, "agreement_of_the_functionals": {"spread_of_the_binding_energy_at_mid-gap": "0.08 eV, or 3% of HSE06's binding energy", "all_give_the_reaction_with_the_elements_one_sign": true, "all_give_one_effect_on_the_gap": true}, "bare_at_mid-gap_in_HSE06": [{"charge": "0", "net_spin_moment_mu_B": 1, "atoms": [{"atom": "N241", "bonds_angstrom": {"Si190": 1.835, "Si165": 1.837, "Si170": 1.838}, "bond_angles_degrees": [118.1, 118.2, 118.6], "iao_charge": -0.96}, {"atom": "Si185", "bonds_angstrom": {"Si175": 2.32, "Si200": 2.322, "Si195": 2.325}, "bond_angles_degrees": [111.9, 112.8, 112.9], "iao_charge": -0.03, "iao_charge_in_the_clean_stack": 0.0}], "new_bonds_angstrom": {"Si165–N241": 1.84, "Si170–N241": 1.84, "Si190–N241": 1.84}, "largest_move_of_a_host_atom_angstrom": {"within 5 Å": 0.4, "beyond": 0.14}, "hirshfeld_spins": {"Si185": 0.48}, "hyperfine_couplings_MHz": [{"atom": "Si185", "isotope": "Si-29", "isotropic": -246.0, "principal_values": [-374.2, -181.8, -181.8]}, {"atom": "Si204", "isotope": "Si-29", "isotropic": -31.5, "principal_values": [-39.7, -28.0, -26.8]}, {"atom": "N241", "isotope": "N-14", "isotropic": 29.9, "principal_values": [27.3, 27.3, 35.3]}, {"atom": "Si175", "isotope": "Si-29", "isotropic": 8.8, "principal_values": [5.7, 9.4, 11.1]}], "included_correction_for_periodic_images_eV": 0.0}], "passivated_in_HSE06": [{"charge": "0", "net_spin_moment_mu_B": 0, "atoms": [{"atom": "N241", "bonds_angstrom": {"Si170": 1.828, "Si190": 1.828, "Si185": 1.83}, "bond_angles_degrees": [119.3, 119.6, 120.2], "iao_charge": -0.96}, {"atom": "H242", "bonds_angstrom": {"Si165": 1.471}, "iao_charge": -0.07}], "new_bonds_angstrom": {"Si165–H242": 1.47, "Si170–N241": 1.83, "Si185–N241": 1.83, "Si190–N241": 1.83}, "largest_move_of_a_host_atom_angstrom": {"within 5 Å": 0.41, "beyond": 0.15}, "included_correction_for_periodic_images_eV": 0.0, "near_atoms_angstrom": {"H242": [-0.26, 0.77, -0.59], "N241": [0.26, -0.77, 0.59], "Si170": [0.62, -1.84, -0.85], "Si185": [-1.38, -0.86, 1.39], "Si190": [1.63, 0.14, 1.39], "Si165": [-0.65, 1.92, -1.43], "Si160": [-1.12, -2.45, -2.44], "Si152": [2.39, -1.29, -2.44], "Si196": [1.2, 2.12, 2.72], "Si195": [-2.25, 0.98, 2.72], "Si175": [-3.42, -1.32, 0.12], "Si173": [3.54, 0.98, 0.12], "Si171": [-1.23, 3.59, 0.09], "Si156": [1.26, 2.4, -2.67], "Si155": [-2.45, 1.15, -2.67], "Si172": [1.31, -3.84, 0.18], "Si200": [-1.12, -2.66, 2.87], "Si192": [2.51, -1.45, 2.87], "Si210": [0.7, -2.05, 4.23]}}], "hydrogen's_vibrations_in_r²SCAN": {"charge": "0", "stretches_with_only_that_bond's_atoms_moving_per_cm": [{"bond": "Si165–H242", "length_angstrom": 1.471, "with_H": {"harmonic": 2269, "anharmonic_fundamental": 2173}, "with_D": {"harmonic": 1632, "anharmonic_fundamental": 1584}}], "harmonic_modes_of_its_H_with_all_other_atoms_held_per_cm": [567, 572, 2236], "their_zero_point_energy_eV": {"H": 0.209, "D": 0.148}}, "higher_forms_with_the_passivant": {"charge 0": {"r²SCAN": [{"eV_higher": 0.58, "net_spin_moment_mu_B": 0, "new_bonds_angstrom": {"Si170–N241": 1.95, "Si185–N241": 1.96, "Si190–N241": 1.95, "N241–H242": 1.12}}, {"eV_higher": 1.06, "net_spin_moment_mu_B": 0, "new_bonds_angstrom": {"Si165–N241": 1.97, "Si170–N241": 1.97, "Si190–N241": 1.97, "N241–H242": 1.04}}, {"eV_higher": 1.13, "net_spin_moment_mu_B": 0, "new_bonds_angstrom": {"Si165–N241": 2.13, "Si165–H242": 1.7, "Si170–N241": 1.9, "Si185–N241": 1.9, "Si190–N241": 2.13, "Si190–H242": 1.7}}]}}, "charges_tried_and_not_held_with_the_passivant": {"r²SCAN": {"−1": "an electron lay in the stack's own empty states, wholly or in part", "−2": "an electron lay in the stack's own empty states, wholly or in part"}}, "run_times": ["r²SCAN relaxation in our DFT code, 22 runs (240 to 241 atoms): 38 to 310 s each on 16 vCPUs (AMD EPYC, Intel Xeon).", "search of the defect's forms with the learned potential PET-MAD, 6 runs (240 to 241 atoms): 172 to 512 s each on 16 vCPUs (AMD EPYC, Intel Xeon).", "r²SCAN single point with a search for lower states in our DFT code, 4 runs (240 to 241 atoms): 111 to 173 s each on 16 vCPUs (AMD EPYC).", "r²SCAN rough single points on the proposed forms in our DFT code, 17 runs (240 to 241 atoms): 50 to 244 s each on 16 vCPUs (AMD EPYC, AMD EPYC 9755, Intel Xeon, Intel Xeon 6975P-C).", "r²SCAN relaxation in our DFT code, 53 runs (240 to 241 atoms): 9 to 33 s each on one H100.", "relaxations with a learned potential, and not DFT, 16 runs (240 to 241 atoms): 3 to 14 s each on one shared H100.", "r²SCAN single point with a search for lower states in our DFT code, 5 runs (240 to 241 atoms): 12 to 22 s each on one H100.", "HSE06 relaxation in our DFT code (240 atoms): 15 s on one H200.", "HSE06 single point with a search for lower states in our DFT code, 4 runs (240 to 241 atoms): 35 to 42 s each on one H200.", "HSE06 relaxation in our DFT code, 5 runs (240 to 241 atoms): 14 to 24 s each on one H100.", "HSE06 single point with a search for lower states in our DFT code, 4 runs (240 to 241 atoms): 36 to 43 s each on one H100.", "HISS single point with a search for lower states in our DFT code, 4 runs (240 to 241 atoms): 51 to 58 s each on one H100.", "HISS single point with a search for lower states in our DFT code (240 atoms): 59 s on one H200.", "TASK single point with a search for lower states in our DFT code, 3 runs (240 atoms): 12 to 18 s each on one H100.", "TASK single point with a search for lower states in our DFT code (240 atoms): 140 s on 16 vCPUs (AMD EPYC).", "r²SCAN displacements of hydrogen in our DFT code (241 atoms): 760 s on 16 vCPUs (AMD EPYC 9755).", "HSE06 relaxation in our DFT code, 2 runs (241 atoms): 200 to 261 s each on 16 vCPUs (AMD EPYC).", "HSE06 relaxation in our DFT code, 2 runs (241 atoms): 373 to 400 s each on 32 vCPUs (AMD EPYC)."]}